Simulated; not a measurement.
{"material": "amorphous Ge₅₀Ga₁₆S₃₄", "family": "infrared chalcogenide glasses", "design": {"base": "Ge", "second": "S", "second_percent": 34, "third": "Ga", "third_percent": 16, "fourth": null, "fourth_percent": 0}, "nominal_atomic_percent": {"Ga": 16.0, "Ge": 50.0, "S": 34.0}, "method": "One cell of this glass, which learned potentials quenched from the melt and DFT then relaxed. One cell's values scatter about the glass's. The melts were cooled under a load, which was chosen to bring six trial glasses near their measured densities. So fast a quench leaves more disorder than a real glass has, and the composition may really crystallise or unmix. VASP then calculated the cells in r²SCAN+rVV10 at one k-point, without spin. A cell counts as relaxed if no force is over 0.15 eV/Å. A learned potential proposes how the ions follow a strain or a field, and directions in which it slides are pinned. That can leave one cell's modulus a fifth too high. The moduli are Voigt's averages, an upper bound. Neighbours are counted within 0.4 Å of the sum of their covalent radii but not across four-membered rings, and their means are over the atoms. The mean bond length averages each kind of bond's median. The formation energy is from the elements' crystals and molecules, whose runs had their own cutoff and k-meshes, with no correction. The electrons' responses are plain r²SCAN's. The spectrum is of independent electrons on a finer mesh, with the empty bands raised by HSE06's shift. Tauc's line is fitted where α is 100,000 to 400,000 per cm. The index is at 1550 nm, from that spectrum alone. The index leaves out the defects' absorption, below the Tauc gap or under 0.25 eV in r²SCAN. A nearly gapless cell's index can be a fifth from the others'.", "check_against_measurements": {"summary": "Against measurements on chalcogenide films and glasses, this method's mean error, and its root-mean-square error in a change, were: density 3% low and 4% (32 cases, and 1 with no value); Young's modulus 14% low and 20% (32 cases); index 7% high and 11% (18 cases); dielectric constant κ 4% high and 24% (8 cases, and 2 with no value); Tauc gap 22% low and 29% (27 cases). Over amorphous materials of all sorts, they were 1% high and 2% for 50 bond lengths, and 1% high and 13% for 53 coordination numbers. Between like materials the Tauc gap did no better than predicting no change. There were too few cases to judge dielectric constant κ. No formation energy or thermal conductivity was compared.", "properties": {"density": {"bar": "met", "least_change_taken_as_resolved": "10%"}, "Young's modulus": {"bar": "missed, with an error in a change of 20%, against a bar of 13% and 44% for predicting no change", "least_change_taken_as_resolved": "22%"}, "refractive index": {"bar": "missed, with an error in a change of 11%, against a bar of 3.5% and 22% for predicting no change", "least_change_taken_as_resolved": "13%"}, "mean bond length": {"bar": "missed, with an error in a change of 2.7% among films, against a bar of 2% and 22% for predicting no change", "least_change_taken_as_resolved": "4%"}, "mean coordination number": {"bar": "missed, with an error in a change of 13% (15% among films), against a bar of 10% and 69% for predicting no change", "least_change_taken_as_resolved": "17%"}}, "failed": {"Tauc gap, between like materials": "an error in a change of 29%, against a bar of 9% and 24% for predicting no change"}}, "atoms_in_the_cell": {"Ga": 16, "Ge": 50, "S": 34}, "density_g_per_cm3": 4.272, "youngs_modulus_gpa": 65.996, "mean_coordination": 3.48, "mean_bond_length_angstrom": 2.409, "formation_energy_ev_per_atom": -0.2, "bulk_modulus_gpa": 41.511, "shear_modulus_gpa": 26.718, "failures": [], "structure_from_the_learned_potential": {"cubic_cell_side_angstrom": 13.226, "positions_angstrom": {"Ga": [[13.211, 4.554, 8.94], [5.478, 6.66, 4.963], [5.64, 13.115, 4.953], [4.371, 2.16, 0.501], [6.237, 2.588, 8.257], [3.28, 4.413, 3.324], [10.46, 3.57, 11.867], [6.233, 3.234, 5.205], [6.946, 4.326, 11.287], [1.221, 6.409, 6.201], [6.328, 5.642, 8.002], [1.642, 7.745, 10.18], [13.151, 0.997, 11.594], [3.563, 7.304, 13.185], [8.647, 10.912, 10.322], [7.033, 0.693, 12.728]], "Ge": [[4.534, 11.257, 0.078], [12.903, 8.332, 11.442], [2.14, 1.892, 5.988], [7.171, 6.706, 11.387], [0.445, 11.375, 6.818], [9.417, 6.427, 1.584], [10.823, 10.333, 0.885], [1.057, 1.873, 1.787], [3.866, 9.631, 7.484], [1.883, 1.655, 8.488], [0.717, 12.632, 1.686], [3.858, 10.297, 2.413], [10.993, 1.528, 8.162], [1.241, 5.246, 13.208], [13.021, 2.95, 3.776], [7.831, 7.233, 9.087], [3.624, 9.186, 10.001], [1.112, 2.798, 12.729], [2.55, 8.414, 5.69], [7.73, 10.251, 2.846], [5.276, 8.215, 11.715], [9.2, 7.389, 12.5], [11.947, 13.141, 6.323], [2.078, 11.626, 3.483], [6.533, 9.804, 13.085], [10.989, 6.999, 10.807], [5.844, 0.269, 8.885], [12.351, 10.498, 12.212], [2.838, 11.832, 7.285], [1.593, 4.204, 5.111], [3.244, 13.058, 5.176], [10.253, 9.964, 5.518], [10.853, 9.687, 7.906], [6.329, 10.045, 6.953], [10.226, 7.282, 8.48], [8.948, 9.855, 12.516], [7.928, 9.239, 5.129], [9.286, 1.202, 5.35], [11.358, 8.106, 1.912], [3.401, 13.058, 9.33], [10.418, 12.274, 4.534], [0.106, 7.525, 0.496], [10.288, 0.957, 1.087], [11.987, 8.733, 4.23], [0.843, 9.995, 4.824], [10.449, 5.577, 6.435], [9.307, 3.118, 2.077], [3.05, 11.391, 11.23], [11.504, 12.321, 2.222], [0.893, 12.093, 12.426]], "S": [[6.623, 8.532, 1.739], [10.666, 2.936, 4.036], [3.942, 8.019, 3.934], [11.901, 3.715, 7.302], [7.703, 7.018, 5.256], [4.656, 2.389, 6.586], [10.754, 4.464, 0.779], [2.026, 8.662, 0.969], [7.138, 1.433, 4.075], [4.468, 6.087, 6.878], [12.304, 6.622, 5.146], [2.014, 3.708, 9.262], [5.709, 11.214, 3.6], [13.093, 0.822, 9.278], [7.056, 12.743, 10.692], [10.886, 1.292, 12.034], [5.359, 4.146, 9.637], [6.743, 12.361, 7.015], [2.523, 5.987, 11.464], [3.307, 5.273, 1.16], [3.155, 2.35, 11.933], [7.652, 3.886, 6.932], [8.537, 12.869, 0.716], [7.096, 9.476, 9.071], [6.552, 2.917, 13.137], [0.494, 6.7, 8.379], [10.076, 11.641, 8.79], [0.175, 0.992, 4.908], [8.829, 3.52, 10.357], [12.148, 4.93, 10.999], [3.282, 2.155, 2.545], [5.602, 4.738, 3.609], [13.036, 9.957, 8.423], [5.267, 0.057, 0.829]]}}, "structure_relaxed_by_dft": {"cubic_cell_side_angstrom": 13.14, "positions_angstrom": {"Ga": [[13.098, 4.547, 8.872], [5.525, 6.662, 4.835], [5.629, 13.075, 4.976], [4.279, 2.125, 0.494], [6.182, 2.587, 8.207], [3.266, 4.418, 3.299], [10.414, 3.502, 11.74], [6.236, 3.259, 5.129], [6.858, 4.289, 11.22], [1.2, 6.351, 6.145], [6.296, 5.627, 7.904], [1.543, 7.691, 10.165], [13.078, 0.902, 11.561], [3.548, 7.343, 13.085], [8.695, 10.84, 10.298], [6.96, 0.624, 12.719]], "Ge": [[4.525, 11.132, 0.111], [12.775, 8.411, 11.441], [2.132, 1.846, 6.015], [7.107, 6.651, 11.343], [0.437, 11.316, 6.828], [9.41, 6.344, 1.591], [10.945, 10.265, 0.762], [0.995, 1.863, 1.767], [3.852, 9.543, 7.458], [1.882, 1.653, 8.498], [0.774, 12.52, 1.664], [3.965, 10.248, 2.55], [10.908, 1.543, 8.155], [1.206, 5.265, 0.012], [12.944, 2.864, 3.81], [7.764, 7.195, 9.04], [3.532, 9.107, 9.946], [0.999, 2.835, 12.636], [2.511, 8.383, 5.68], [7.762, 10.079, 2.779], [5.252, 8.197, 11.584], [9.15, 7.315, 12.428], [11.831, 13.037, 6.338], [2.084, 11.528, 3.496], [6.53, 9.755, 12.996], [10.94, 6.998, 10.752], [5.831, 0.284, 8.882], [11.9, 10.7, 11.605], [2.831, 11.76, 7.253], [1.614, 4.157, 5.114], [3.245, 12.975, 5.163], [10.233, 9.854, 5.503], [10.796, 9.617, 7.876], [6.328, 9.943, 6.936], [10.16, 7.237, 8.436], [8.96, 9.78, 12.502], [7.914, 9.128, 5.097], [9.207, 1.14, 5.314], [11.282, 8.082, 1.896], [3.406, 12.975, 9.312], [10.385, 12.151, 4.493], [0.12, 7.515, 0.516], [10.242, 0.933, 1.084], [11.922, 8.643, 4.178], [0.81, 9.946, 4.831], [10.341, 5.542, 6.37], [9.267, 3.103, 2.049], [2.995, 11.302, 11.212], [11.476, 12.182, 2.207], [0.816, 11.846, 12.369]], "S": [[6.492, 8.415, 1.715], [10.618, 2.985, 4.029], [3.884, 8.085, 3.853], [11.822, 3.662, 7.232], [7.76, 6.892, 5.154], [4.63, 2.439, 6.492], [10.743, 4.381, 0.747], [1.993, 8.785, 0.852], [7.118, 1.441, 3.987], [4.447, 6.068, 6.718], [12.205, 6.504, 5.022], [2.016, 3.746, 9.159], [5.807, 11.152, 3.633], [13.015, 0.809, 9.222], [6.957, 12.561, 10.696], [10.766, 1.201, 11.921], [5.273, 4.159, 9.559], [6.717, 12.276, 7.013], [2.544, 5.971, 11.403], [3.297, 5.281, 1.138], [3.052, 2.305, 11.849], [7.647, 3.862, 6.882], [8.462, 12.737, 0.822], [7.045, 9.422, 9.08], [6.483, 2.859, 13.073], [0.444, 6.696, 8.29], [9.865, 11.593, 8.544], [0.196, 0.898, 4.914], [8.75, 3.521, 10.244], [12.093, 4.915, 10.948], [3.208, 2.157, 2.548], [5.593, 4.734, 3.496], [12.96, 9.935, 8.461], [5.146, 0.013, 0.925]]}}, "run_times": ["melt and quench on a learned NEP in LAMMPS, and an anneal on PET-MAD-S 1.6, 6 runs (100 atoms): 838 to 1,023 s each on 4 vCPUs (Intel Xeon).", "r²SCAN+rVV10 relaxation in VASP, 6 runs (100 atoms): 301 to 524 s each on 16 vCPUs (AMD EPYC, Intel Xeon).", "r²SCAN response to a field in VASP, 4 runs (100 atoms): 944 to 2,172 s each on 16 vCPUs (AMD EPYC, Intel Xeon).", "r²SCAN+rVV10 force constants in VASP, 4 runs (100 atoms): 378 to 482 s each on 16 vCPUs (AMD EPYC, Intel Xeon).", "r²SCAN+rVV10 elastic constants in VASP, 6 runs (100 atoms): 558 to 1,674 s each on 16 vCPUs (AMD EPYC, Intel Xeon).", "HSE06 levels in VASP, 4 runs (100 atoms): 117 to 284 s each on 16 vCPUs (AMD EPYC, Intel Xeon).", "r²SCAN optical spectrum in VASP, 4 runs (100 atoms): 330 to 769 s each on 16 vCPUs (AMD EPYC, Intel Xeon)."]}